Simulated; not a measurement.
{"formula": "BaZrSiO5", "space_group": "C2/c", "property": "surface energy and band edges", "of": {"face": "(1 0 0)", "termination": "O, with O at 0.64 Å and BaZrSiO at 1.19 Å beneath it as cut"}, "method": {"name": "r²SCAN on a slab, with HSE06 for the band edges that are marked so", "program": "dft", "known_error": "In our tests on ten faces, ionisation energies were on average 0.4 eV off in HSE06 and 0.8 in r²SCAN, and up to 1.1 and 1.7 too low (MgO), and seven faces' affinities 0.3 and 0.4 eV off on average, and up to 0.9 and 1.2; the surface energy is untested."}, "notes": ["The band edges are the crystal's own, and leave out the face's states in the gap.", "The cut breaks 5.6 Ba–O (2.72 Å) and 5.6 Zr–O (2.18 Å) bonds per nm², for the two new faces together.", "The slab is bare and stoichiometric. A learned potential (PET-OMat) chose its cut and starting positions, from which r²SCAN relaxed it, with its middle held. A reconstruction may have been missed.", "The remaining notes are on the crystal's structure and ground state.", "The gap in r²SCAN is typically 20 to 30% too narrow, by our tests."], "caution": "Some of these results are doubtful; see the notes after them.", "values": {"surface_energy_J_per_m2": 0.51, "ionisation_energy_eV": 6.18, "electron_affinity_eV": 1.63, "ionisation_energy_hse06_eV": 6.93, "electron_affinity_hse06_eV": 1.28, "gap_at_face_eV": 4.31, "filled_surface_states_above_valence_top_eV": 0.24, "tensile_surface_stress_averaged_over_directions_N_per_m": 2.4, "outer_atoms_move_out_from_slab_middle_A": {"O": -0.17}}, "structure": {"cell": {"a": 7.049, "b": 9.432, "c": 7.565, "beta": 113.78}, "sites": [["Ba", "4e", 0, 0.335, 0.25], ["Zr", "4a", 0, 0, 0], ["Si", "4e", 0, 0.6879, 0.25], ["O", "4e", 0, 0.0684, 0.25], ["O", "8f", 0.0854, 0.2103, 0.6199], ["O", "8f", 0.1847, 0.4172, 0.8939]], "relaxed_in": "r²SCAN", "starting_structure": "a calculated one from the Alexandria database", "slab": {"atoms": 96, "thickness_A": 19.4, "surface_cell": {"a": 7.56, "b": 9.43, "gamma": 90.0}}}, "ground_state": {"method": "r²SCAN", "program": "dft", "energy_above_hull_meV_per_atom": 45, "magnetic_order": "none"}, "notes_on_the_results": {"notes": ["The surface stress isn't converged with thickness: a thinner slab gives 2.8 N/m."]}, "run_times": {"this_property": ["The learned potential PET-OMat, first guess at the structure, which DFT may not use (16 atoms): 8 s on 4 vCPUs (Intel Xeon).", "The learned potential PET-OMat, screening and relaxations of candidate slabs, 2 runs (at most 128 atoms): 2.5 min (1 face) and 13 min (14 faces) on 16 vCPUs.", "r²SCAN relaxation in a fixed cell, 4 runs (6 k-points, cell with vacuum): from 23 s (64 atoms, 6 steps) to 97 s (96 atoms, 10 steps) on 16 vCPUs, summing to 3.6 min.", "r²SCAN single point, 6 runs (cell with vacuum): from 10 s (64 atoms, 4 k-points) to 80 s (96 atoms, 6 k-points) on 16 vCPUs, summing to 3.5 min.", "r²SCAN single point, 2 runs (16 atoms): 17 s (72 k-points) and 36 s (54 k-points) on 4 vCPUs (Intel Xeon).", "r²SCAN single point with band energies, 2 runs (96 atoms, cell with vacuum): 45 s (9 k-points, bands at 14 k-points) and 3.1 min (6 k-points, bands at 17 k-points) on 16 vCPUs.", "r²SCAN single point with band energies, 2 runs (16 atoms, bands at 1 k-point): 7 s (24 k-points) and 12 s (45 k-points) on 4 vCPUs (Intel Xeon).", "HSE06 single point with band energies (16 atoms, 24 k-points, bands at 3 k-points): 15 s on 16 vCPUs (Intel Xeon).", "HSE06 single point, 2 runs (64 atoms, 4 k-points, cell with vacuum): 1.7 to 1.8 min each on 16 vCPUs (Intel Xeon).", "Together these used 8.1 vCPU-hours.", "These runs were for 2 cuts of its faces together."]}}